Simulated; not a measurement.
{"formula": "NbPd6Au", "space_group": "P4/mmm", "property": "plasma frequency and Fermi velocity", "method": {"name": "r²SCAN", "program": "The DFT code and BoltzTraP2 26.3.1", "known_error": "In our tests on 28 metals, its plasma frequencies missed the measured ones by 13% in the median and were mostly too high, most of all in the magnets Fe and FeSn, at 1.7 and 2.6 times the measured."}, "notes": ["BoltzTraP2 interpolated the bands from 1014 irreducible k-points. The sums over the Fermi surface are at 300 K, without spin–orbit coupling. The plasma frequency is Drude's, unscreened. All electrons are taken to have one mean free path λ, which isn't calculated. Correlations that make electrons heavier are left out."], "values": {"plasma_frequency_eV": 4.32, "rms_fermi_velocity_1e5_m_per_s": 4.83, "resistivity_times_mean_free_path_1e-16_ohm_m2": 14.5, "lowest_plasma_frequency_eV": 3.18, "highest_plasma_frequency_eV": 4.78, "resistivity_times_mean_free_path_along_best_axis_1e-16_ohm_m2": 12.2, "resistivity_times_mean_free_path_along_worst_axis_1e-16_ohm_m2": 22.9}, "structure": {"cell": {"a": 3.944, "c": 7.938}, "sites": [["Nb", "1a", 0, 0, 0], ["Pd", "1c", 0.5, 0.5, 0], ["Pd", "1d", 0.5, 0.5, 0.5], ["Pd", "4i", 0, 0.5, 0.2391], ["Au", "1b", 0, 0, 0.5]], "relaxed_in": "r²SCAN", "starting_structure": "a calculated one from the Alexandria database"}, "ground_state": {"method": "r²SCAN", "program": "dft", "energy_above_hull_meV_per_atom": 0, "magnetic_order": "none"}, "notes_on_the_results": {"notes": ["The plasma frequency is 4.78 eV in the ab plane and 3.18 along c, with a root mean square of 4.32. On their own k-mesh, these sums have 0.47 states per eV and atom at the Fermi level.", "The resistivity times λ is 12.2 × 10⁻¹⁶ Ω m² in the ab plane and 22.9 along c, with a harmonic mean of 14.5."]}, "run_times": {"this_property": ["r²SCAN single point with band energies, 2 runs (8 atoms, 384 k-points): 16 s (bands at 72 k-points) and 20 s (bands at 168 k-points) on 4 vCPUs (AMD EPYC).", "r²SCAN single point with band energies, 5 runs (8 atoms, 384 k-points): from 11 s (bands at 400 k-points) to 16 s (bands at 1,014 k-points) on 16 vCPUs (AMD EPYC), summing to 69 s.", "BoltzTraP2, band interpolation and Boltzmann transport, 4 runs (8 atoms, 7 bands): from 5 s (72 irreducible k-points) to 17 s (1,014 irreducible k-points) on 4 vCPUs (AMD EPYC), summing to 34 s.", "Together these used 23 vCPU-minutes."]}}